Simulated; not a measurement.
{"series": "Zr on Sn's site in different crystals", "what_changes": "the host, in order of its band gap", "about": "These values are gathered from the members' own records, and the series may have further members that aren't given here. A pair of members is compared in the methods that have both. The methods disagree on it if two put it in opposite orders, each by more than any stated margin, and it's otherwise too close to tell if one is within that margin. Signs are counted likewise. A percentage is null where the mean size is within the margin. Agreement between methods doesn't show that they're right.", "quantities": [{"quantity": "formation energy from the elements at 0 K, with the Fermi level in mid-gap, in eV", "methods_and_checks": ["The guest comes from its element at 0 K, and any atom that it replaces returns to its own, so no compound limits their chemical potentials. The Fermi level is in the middle of HSE06's gap, and each method has its own lowest charge there. The elements have r²SCAN's structures and magnetic orders in each method, but for weak moments and moves worth under 0.05 eV, and any change that r²SCAN found in a larger supercell is added in each. Unless it's noted otherwise, the r²SCAN and rev-vdW-DF2 values are VASP's, shifted by our DFT code's difference from it on single points in r²SCAN. The HSE06 value comes from the same code and supercells as its levels, with no dispersion forces. The rev-vdW-DF2 value comes from single points in VASP on r²SCAN's structures and spins, at each charge within 0.5 eV of the lowest in r²SCAN. HSE06's and rev-vdW-DF2's formation energies haven't been checked against measurements."], "members": [{"member": "SnO (P4/nmm)", "r²SCAN+rVV10": -2.52, "rev-vdW-DF2": -2.1}, {"member": "SnO2 (P4_2/mnm)", "note": "HSE06's value rests on elemental Zr, and a hybrid is poorly suited to a metal with partly filled d bands.", "r²SCAN": -5.2, "HSE06": -5.36, "rev-vdW-DF2": -5.01}, {"member": "Zn2SnO4 (P4_122)", "r²SCAN": -4.92, "rev-vdW-DF2": -4.7}], "agreement": {"margin": 0.1, "all methods": {"on_each_member's_sign": {"agree": 3, "disagree": 0}, "on_each_pair's_order": {"agree": 1, "disagree": 0}}, "r²SCAN against rev-vdW-DF2": {"on_each_member's_sign": {"agree": 2, "disagree": 0}, "on_each_pair's_order": {"agree": 1, "disagree": 0}, "mean_difference": -0.205, "mean_absolute_difference_as_percent_of_the_mean_size": 4.2, "mean_absolute_difference_in_changes_between_members_as_percent_of_their_mean_size": 9.7}}}]}